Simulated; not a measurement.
{"formula": "Eu3ZnNb2O9", "space_group": "P-3m1", "property": "electric field gradients and quadrupole couplings", "method": {"name": "r²SCAN", "program": "dft", "known_error": "In our tests on 74 crystals, none a known magnet or with a U, 83 quadrupole couplings lay typically 10% from the measured ones, but small ones can be far off, and in four salts with nearly degenerate d orbitals Fe's Mössbauer splittings were mostly 1.6 to 3 times too large."}, "notes": ["The gradients are for atoms at rest. Vzz is the tensor's principal value of largest size. A coupling is the size of eQVzz/h, for the isotope's tabulated quadrupole moment Q (Stone, IAEA, INDC(NDS)-0833, 2021). A site's number counts its element's sites in the structure's order.", "Spin–orbit coupling is left out, which can move the gradients at and beside Eu. In our tests it moved some heavy elements' by next to nothing, and Bi's in Bi₂Se₃ by over half.", "We haven't compared a gradient at Eu with measurement, so the known error doesn't cover it.", "The gradients are those of the magnetic state, whose order, uneven filling of the orbitals or slight distortion can give a site a gradient or an asymmetry that the structure's symmetry forbids. Where it makes a site's atoms differ, the largest is given. An NQR line leaves out the hyperfine field of that order, which would split it.", "The remaining notes are on the crystal's structure and ground state.", "r²SCAN can make the volume of a compound of divalent Eu 5% too small.", "r²SCAN puts europium's filled 4f states too high, so the real gap may be much wider than r²SCAN's.", "r²SCAN can choose the wrong magnetic order, or give one to a crystal that really has none."], "caution": "Some of these results are doubtful; see the notes after them.", "values": {"sites": {"Eu1": {"Vzz_1e21_V_per_m2": -2.88, "asymmetry": 0.0, "isotope": "151Eu", "quadrupole_coupling_size_MHz": 63.0, "highest_NQR_line_MHz": 18.9}, "Eu2": {"Vzz_1e21_V_per_m2": 1.83, "asymmetry": 0.0, "isotope": "151Eu", "quadrupole_coupling_size_MHz": 40.0, "highest_NQR_line_MHz": 12.0}, "Zn": {"Vzz_1e21_V_per_m2": -0.48, "asymmetry": 0.0, "isotope": "67Zn", "quadrupole_coupling_size_MHz": 1.41, "highest_NQR_line_MHz": 0.423}, "Nb": {"Vzz_1e21_V_per_m2": 0.66, "asymmetry": 0.0, "Vzz_axis": "along c", "isotope": "93Nb", "quadrupole_coupling_size_MHz": 5.09, "highest_NQR_line_MHz": 0.849}, "O1": {"Vzz_1e21_V_per_m2": 0.55, "asymmetry": 0.99, "isotope": "17O", "quadrupole_coupling_size_MHz": 0.34, "highest_NQR_line_MHz": 0.09}, "O2": {"Vzz_1e21_V_per_m2": -0.53, "asymmetry": 0.91, "isotope": "17O", "quadrupole_coupling_size_MHz": 0.326, "highest_NQR_line_MHz": 0.087}}}, "structure": {"cell": {"a": 5.656, "c": 6.953}, "sites": [["Eu", "1a", 0, 0, 0], ["Eu", "2d", "1/3", "2/3", 0.3387], ["Zn", "1b", 0, 0, 0.5], ["Nb", "2d", "1/3", "2/3", 0.8223], ["O", "3e", 0.5, 0, 0], ["O", "6i", 0.1691, 0.8309, 0.6723]], "relaxed_in": "r²SCAN", "starting_structure": "a calculated one from the Open Quantum Materials Database"}, "ground_state": {"method": "r²SCAN", "program": "dft", "energy_above_hull_meV_per_atom": 43, "magnetic_order": "ferromagnetic"}, "notes_on_the_results": {"notes": ["By Löwdin's projections, Nb's d orbitals hold 3.15 electrons, and dxy + dx²−y² − (dxz + dyz)/2 − dz² is 0.00, with z along the axis of Vzz. These counts move charge from anions to cations, so they compare only between sites with like neighbours, and to about 0.03 electron. A positive imbalance makes Vzz more positive, but uneven p orbitals, which aren't counted, often outweigh it.", "Where the asymmetry is near 1, Vzz's sign and axis say little."]}, "run_times": {"this_property": ["r²SCAN single point with electric field gradients (15 atoms, 288 k-points, spin-polarised): 23 s on 16 vCPUs (Intel Xeon).", "r²SCAN single point (15 atoms, 288 k-points, spin-polarised): 15 s on 16 vCPUs (AMD EPYC).", "Together these used 10 vCPU-minutes."]}}